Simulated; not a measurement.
{"formula": "Ce2O3", "space_group": "Ia-3", "property": "band gap and magnetic moments under pressure", "method": {"name": "r²SCAN+U (U = 1 eV on Ce), from cells of slightly less and more volume with the shape and atoms relaxed, at 0 K", "program": "dft", "known_error": "In our tests of r²SCAN on nine mostly stiff crystals without moments, the gap's dE/d ln V was on average 1.0 eV from the measured one and its dE/dP 7 meV per GPa, though a soft crystal's error per GPa can be many times that, and those tests say nothing of a magnet's slopes."}, "notes": ["The remaining notes are on the crystal's structure and ground state.", "In our tests on UO₂, CeO₂ and CeF₃, the gap in r²SCAN+U was about 1 to 3 eV too narrow (against the measured gaps in Chen and Kaltsoyannis, J. Phys. Chem. C 126, 11426, 2022; Lukens et al., Chemical Science, 2023; and Itoh et al., Journal of Luminescence, 2009).", "r²SCAN+U can choose the wrong magnetic order, or give one to a crystal that really has none."], "caution": "The crystal's structure or ground state is in some doubt; see the notes after the results.", "structure": {"cell": {"a": 11.23}, "sites": [["Ce", "8a", 0, 0, 0], ["Ce", "24d", 0.279, 0, 0.25], ["O", "48e", 0.101, 0.1394, 0.6292]], "relaxed_in": "r²SCAN+U (U = 1 eV on Ce)", "starting_structure": "a calculated one from the Materials Project"}, "values": {"gap_slope_with_pressure_meV_per_GPa": -31.9, "gap_slope_with_log_volume_eV": 3.89, "least_direct_gap_slope_with_log_volume_eV": 3.85, "log_moment_slope_with_log_volume": 0.06, "hydrostatic_bulk_modulus_GPa": 122}, "measured": ["Measured on Ce2O3 (hexagonal A-type, P-3m1): bulk modulus 107 GPa (powder, 300 K, angle-dispersive X-ray diffraction in diamond anvil cell)."], "ground_state": {"method": "r²SCAN+U", "program": "dft", "energy_above_hull_meV_per_atom": 0, "band_gap_eV": 0.77, "magnetic_order": "ferromagnetic", "kind_of_order_is_decided_in_this_method": false}, "notes_on_the_results": {"notes": ["With 2% less and more volume (steps of 0.02 in ln V), and the shape and atoms relaxed, in the same magnetic order, the pressure changes by +2.54 and −2.33 GPa, which is a bulk modulus of 122 GPa.", "The r²SCAN+U gap changes by −78 meV when squeezed and by +77 meV when stretched, so dE/d ln V is 3.89 eV and dE/dP is −31.9 meV per GPa.", "The least direct gap changes by −78 meV when squeezed and by +76 meV when stretched, so its dE/d ln V is 3.85 eV and its dE/dP is −31.6 meV per GPa.", "The integral of the spin density's size, which is 0.44 μB per atom, changes by −0.13% when squeezed and by +0.12% when stretched, so d ln m/d ln V is 0.06. The net moment doesn't change.", "The remaining notes are on the crystal's structure and ground state.", "The magnetic order is undecided, since the lowest states are too close to rank with confidence.", "The electrons with a U may settle in several states, and the search for others didn't end, so a lower one may have been missed."]}, "run_times": {"this_property": ["r²SCAN+U relaxation in a fixed cell, 3 runs (40 atoms, 4×4×4 k-mesh, spin-polarised): from 2.4 min (1 step) to 5.2 min (4 steps) on 16 vCPUs (AMD EPYC), summing to 12 min.", "r²SCAN+U single point with band energies, 3 runs (40 atoms, 4×4×4 k-mesh, bands at 20 k-points, spin-polarised): 1.9 to 2.1 min each on 16 vCPUs (AMD EPYC), summing to 6.0 min.", "Together these used 4.9 vCPU-hours."]}}